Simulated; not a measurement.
{"formula": "BaAlF6", "space_group": "R-3m", "property": "plasma frequency and Fermi velocity", "method": {"name": "r²SCAN", "program": "The DFT code and BoltzTraP2 26.3.1", "known_error": "In our tests on 28 metals, its plasma frequencies missed the measured ones by 13% in the median and were mostly too high, most of all in the magnets Fe and FeSn, at 1.7 and 2.6 times the measured."}, "notes": ["BoltzTraP2 interpolated the bands from 670 irreducible k-points. The sums over the Fermi surface are at 300 K, without spin–orbit coupling. The plasma frequency is Drude's, unscreened. All electrons are taken to have one mean free path λ, which isn't calculated. Correlations that make electrons heavier are left out.", "These are the figures of the magnetic order that is given, and can change much with that order.", "The remaining notes are on the crystal's structure and ground state.", "Without a U, r²SCAN can turn an insulating oxide or halide with moments into a metal.", "r²SCAN can give a metal moments that are too large, or that the real one lacks, and can choose the wrong order."], "caution": "The crystal's structure or ground state is in some doubt; see the notes after the results.", "structure": {"cell": {"a": 7.244, "c": 7.151}, "sites": [["Ba", "3a", 0, 0, 0], ["Al", "3b", 0, 0, 0.5], ["F", "18h", 0.1144, 0.8856, 0.6513]], "relaxed_in": "r²SCAN", "starting_structure": "a calculated one from the Alexandria database"}, "values": {"plasma_frequency_eV": 0.73, "rms_fermi_velocity_1e5_m_per_s": 0.85, "resistivity_times_mean_free_path_1e-16_ohm_m2": 99.6, "lowest_plasma_frequency_eV": 0.44, "highest_plasma_frequency_eV": 0.83, "resistivity_times_mean_free_path_along_best_axis_1e-16_ohm_m2": 79.8, "resistivity_times_mean_free_path_along_worst_axis_1e-16_ohm_m2": 197, "spin_polarisation_of_current_percent": -100}, "ground_state": {"method": "r²SCAN", "program": "dft", "energy_above_hull_meV_per_atom": 81, "magnetic_order": "ferromagnetic", "kind_of_order_is_decided_in_this_method": false}, "notes_on_the_results": {"notes": ["The plasma frequency is 0.83 eV in the ab plane and 0.44 along c, with a root mean square of 0.73.", "The resistivity times λ is 79.8 × 10⁻¹⁶ Ω m² in the ab plane and 197 along c, with a harmonic mean of 99.6.", "The mean plasma frequency is 0.00 eV for the majority spin and 0.73 eV for the minority spin, which add in squares. In these sums the two spins have 0.00 and 0.38 states per eV and atom. With one relaxation time, the current's spin polarisation is 100%, in favour of the minority spin.", "The remaining notes are on the crystal's structure and ground state.", "The magnetic order is undecided, since the lowest states are too close to rank with confidence."]}, "run_times": {"this_property": ["r²SCAN single point with band energies, 5 runs (8 atoms, 1,008 k-points, spin-polarised): from 11 s (bands at 94 k-points) to 34 s (bands at 670 k-points) on 16 vCPUs (AMD EPYC), summing to 99 s.", "BoltzTraP2, band interpolation and Boltzmann transport, 3 runs (8 atoms): from 4 s (8 bands, 94 irreducible k-points) to 6 s (7 bands, 670 irreducible k-points) on 4 vCPUs (Intel Xeon), summing to 14 s.", "Together these used 27 vCPU-minutes."]}}